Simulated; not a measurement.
{"step": "Mo((CH3)3CN)2(N(CH3)2)* → Mo((CH3)3CN)(N(CH3)2)* + (CH3)3CN*", "face": "tetragonal MoSi₂(112)", "about": "Part of a network of reactions for the thermal atomic layer deposition of MoSi2 on itself. The slab was cut from the crystal at rev-vdW-DF2's lattice (a = 3.215, c = 7.867 Å), and is 8.3 Å thick, with its lowest 57% of atoms held and Si outermost. In rev-vdW-DF2 it had the lowest surface energy of 19 endings of 9 low-index faces that aren't polar, each in its smallest cell, at chemical potentials midway between those of the film's equilibria with its two neighbouring solids. In rev-vdW-DF2's tests of this slab with Cl, CO and an adatom, a finer k-mesh than the energies' moved an energy of adsorption by up to 0.02 eV (1.8%), a wider cell (where the site was the same) by 0.03 eV (2.3%), and more held layers by 0.09 eV (7.4%), where the percentages are of those energies' mean size. Its outer atoms shift off their symmetric places, in patterns that lie within 0.02 eV a cell of one another. The film is taken to be this form of the crystal, though it may grow in another, or be amorphous.", "method": "Plane-wave PAW DFT in our DFT code. rev-vdW-DF2 made the structures and vibrations, from starts that learned potentials proposed, and r²SCAN+rVV10, optB88-vdW and RPBE are single points on those structures. optB88-vdW is close kin to rev-vdW-DF2, so their agreement shows little, and RPBE has no dispersion, so it binds large fragments too weakly. A star marks what is adsorbed. Each fragment is alone in its cell on a clean face, where a film that grows is crowded and rough. Energies are electronic, with no zero-point energy unless they say so. The slab is Mo32Si80, with its lowest 64 atoms held, in a cell of 1.65 nm² by 27.5 Å, with a dipole correction. Its k-mesh is 2×2 shifted for structures and 2×2 shifted for energies, which are extrapolated from a Gaussian smearing of 0.2 eV. Each energy had a search for lower electronic states. rev-vdW-DF2's also tested for a magnet, and the other methods have spin only where it found one. Wavenumbers are with the slab held still, so by the reduced mass the stretch of a bond to one of its atoms is too low, by up to about half where that atom is much the lighter. Reactants and products are each at their lowest found, and apart, from runs that aren't among those timed here. Atoms count as bonded within 1.22 times the sum of their covalent radii plus 0.1 Å, and hollows of different stacking aren't told apart.", "search": "The learned potential PET-MAD began 18 scans and 40 guesses with the bonds half made, and refined the lowest, which it also tried at 24 other places. Another learned potential climbed from 32 copies of the lowest tops. A second search began from a low pose of Mo((CH3)3CN)2(N(CH3)2)* that DFT had relaxed, and DFT also tried pulling that apart. DFT tried 3 of the lowest paths, and a lower one may exist. Moves between sites and conformers are taken to be faster than the step. One calculator jumped between all these structures, which is the likely cause of any warning on its trajectory's energy.", "known_errors": ["Against 15 barriers of small molecules on Ru, Rh, Ir and NiAl, derived from measurements (three are those of functionals that match molecular beams, one of them RPBE), the mean absolute error was 0.41 eV (46% of the mean size) in rev-vdW-DF2, 0.50 (55%) in r²SCAN+rVV10, 0.35 (39%) in optB88-vdW and 0.16 (18%) in RPBE. On average rev-vdW-DF2 put the 7 from the gas 0.56 eV (77%) too low, the 5 splittings on the surface 0.29 eV (31%) too low and the 3 recombinations 0.28 eV (22%) too high. In rev-vdW-DF2, 29 differences between them of over 0.2 eV (0.87 on average) were 58% off, and 86% had the right sign. So rev-vdW-DF2 missed our pass mark (0.2 eV and 25%, with differences under 50% off and 85% right in sign). RPBE met it. Trends between faces are barely tested. No measured case had a halogen, a precursor or a large ligand, or was on Mo or a silicide.", "In all 26 whole reactions that were checked against tabulated enthalpies (of metal halides, carbonyls and RuO₄), all four methods put the way from the gaseous precursor to the film too far uphill, by a mean 1.6 to 1.9 eV a molecule (47% to 57% of the mean size). Their spread doesn't show this error, and how it's shared among the steps is unknown.", "A random 162 steps were searched again on PET-MAD alone, about three times as hard and from another seed. In rev-vdW-DF2 its top was over 0.1 eV lower (about 14% of a typical barrier) in 24, and that much higher in 11. Only 10 of the lower ones were converged saddles that lead to the products, and those were at most 0.5 eV lower.", "As a test of the program alone, VASP made r²SCAN+rVV10 single points on the same structures for 1099 steps of smaller fragments without spin. Its barriers differed from our DFT code's by a mean 0.004 eV (0.6% of their mean size), and by at most 0.03."], "outcome": "The top is a saddle that was converged on DFT's forces, with a negative curvature along its mode. DFT relaxations from its two sides gave the structures before and after it. Those could stop at 0.05 eV/Å, so either may be a shelf and no true minimum.", "reaction_energy_eV": {"rev-vdW-DF2": -0.96, "r²SCAN+rVV10": -1.1, "optB88-vdW": -0.88, "RPBE": -0.83, "range": "0.27 eV, 29% of their mean size (0.22 eV without RPBE)", "signs": "agree"}, "in_rev-vdW-DF2": {"apart": {"Mo((CH3)3CN)2(N(CH3)2)*": "Mo to 2 Mo and 5 Si; N to 1 Si (×2)", "Mo((CH3)3CN)(N(CH3)2)*": "Mo to 2 Mo and 5 Si; N to 1 Si (×2)", "(CH3)3CN*": "N to 1 Mo and 2 Si"}, "along_the_path": {"before": {"eV_against_the_top_on_the_structures_mesh": -1.09, "parting_Mo1–N15_Å": 2.05, "bonded": "Mo to 2 Mo and 5 Si; N to 1 Si (×2)"}, "top": {"eV_against_the_top_on_the_structures_mesh": 0.0, "parting_Mo1–N15_Å": 3.22, "bonded": "Mo to 2 Mo and 5 Si; N to 1 Si (×2)"}, "after": {"eV_against_the_top_on_the_structures_mesh": -2.03, "parting_Mo1–N15_Å": 4.04, "bonded": "Mo to 2 Mo and 5 Si; N to 1 Mo and 2 Si; N to 1 Si"}}, "at_the_top": {"bonds_to_the_slab_Å": {"Mo1–Si(s)": [2.49, 2.57, 2.71, 2.78, 2.84], "Mo1–Mo(s)": [3.21, 3.31], "N15–Si(s)": [1.67], "N34–Si(s)": [1.83]}, "own_bonds_Å": {"C2–C6": 1.54, "C6–C7": 1.55, "C6–C11": 1.54, "C6–N15": 1.44, "C16–C20": 1.54, "C20–C21": 1.54, "C20–C25": 1.54, "Mo1–N29": 1.77, "C20–N29": 1.44, "Mo1–N34": 2.29, "C30–N34": 1.48, "N34–C35": 1.48}, "bader_charge_e": -1.3, "bader_charges_e": {"Mo1": 1.0, "C2": 0.03, "C6": 0.41, "C7": 0.02, "C11": 0.02, "N15": -1.45, "C16": 0.03, "C20": 0.38, "C21": 0.02, "C25": 0.02, "N29": -1.0, "C30": 0.3, "N34": -1.36, "C35": 0.3}, "work_function_eV": {"clean": 4.59, "with_it": 3.85}, "d_band_centre_of_the_bonded_atoms_when_clean_eV": -0.28, "largest_move_of_a_slab_atom_Å": 0.46, "wavenumbers_cm-1": "44i 46 55 63 71 90 99 107 110 115 131 138 160 166 202 212 216 228 235 250 259 265 274 280 285 293 302 312 337 355 356 363 430 451 471 509 513 543 544 556 775 784 882 885 892 893 897 922 929 1000 1001 1006 1007 1008 1032 1072 1094 1107 1129 1162 1168 1177 1181 1189 1191 1206 1324 1328 1333 1336 1356 1367 1379 1404 1410 1412 1413 1416 1417 1422 1426 1428 1432 1435 1436 1439 1440 1444 1455 1458 2903 2906 2914 2920 2923 2936 2936 2945 2979 2983 2983 2984 2989 3004 3004 3010 3012 3019 3020 3022 3024 3026 3031 3035", "structure_Å": "Mo1 0.00 0.00 0.96; C2 3.32 0.40 3.99; H3 3.55 1.45 3.74; H4 3.80 0.15 4.95; H5 2.23 0.31 4.10; C6 3.81 -0.53 2.87; C7 5.34 -0.34 2.74; H8 5.77 -1.01 1.98; H9 5.57 0.70 2.44; H10 5.83 -0.56 3.70; C11 3.52 -2.00 3.23; H12 4.01 -2.29 4.17; H13 3.88 -2.67 2.43; H14 2.44 -2.14 3.34; N15 3.15 -0.13 1.65; C16 -0.34 -1.13 4.83; H17 -0.75 -1.70 5.69; H18 -0.64 -0.08 4.94; H19 0.75 -1.19 4.86; C20 -0.89 -1.72 3.52; C21 -0.40 -3.17 3.36; H22 0.68 -3.22 3.20; H23 -0.66 -3.75 4.26; H24 -0.89 -3.65 2.50; C25 -2.43 -1.69 3.52; H26 -2.81 -2.31 4.35; H27 -2.81 -0.67 3.65; H28 -2.82 -2.10 2.57; N29 -0.42 -0.91 2.42; C30 0.47 2.71 2.58; H31 0.17 3.74 2.86; H32 1.41 2.76 2.01; H33 0.65 2.13 3.50; N34 -0.59 2.06 1.78; C35 -1.84 2.04 2.57; H36 -2.17 3.07 2.80; H37 -1.68 1.49 3.51; H38 -2.63 1.53 2.00; Si(s) 0.14 0.04 -1.75; Mo(s) 0.94 -2.39 -1.14; Mo(s) -2.28 0.82 -1.15; Si(s) -1.47 -1.50 -0.38; Si(s) 1.70 1.64 -0.52; Si(s) 2.37 -0.75 0.30; Si(s) -0.84 2.55 0.04"}}, "notes": ["Whatever has over nine atoms other than H is in a wider cell than the rest. Each energy is taken against its own cell's clean slab."], "run_times": ["a search for a fragment's poses with the learned potential PET-MAD (150 atoms): 1,354 s on 16 vCPUs (AMD EPYC).", "a search for a step's saddles with the learned potential PET-MAD, 2 runs (150 atoms): 2,322 to 2,648 s each on 16 vCPUs (AMD EPYC, Intel Xeon).", "rev-vdW-DF2 search for a saddle and its ends in our DFT code, with the learned potential PET-MAD choosing the steps, 3 runs (150 atoms): 1,682 to 2,867 s each on 16 vCPUs (AMD EPYC, Intel Xeon).", "rev-vdW-DF2 relaxation of a slab in our DFT code (112 atoms): 64 s on 16 vCPUs (AMD EPYC).", "rev-vdW-DF2 single point on a slab in our DFT code, with a search for lower electronic states, 3 runs (112 to 150 atoms): 41 to 309 s each on 16 vCPUs (AMD EPYC).", "r²SCAN+rVV10 single point on a slab in our DFT code, with a search for lower electronic states, 2 runs (112 to 150 atoms): 120 to 135 s each on 16 vCPUs (AMD EPYC).", "optB88-vdW single point on a slab in our DFT code, with a search for lower electronic states, 2 runs (112 to 150 atoms): 40 to 57 s each on 16 vCPUs (AMD EPYC).", "RPBE single point on a slab in our DFT code, with a search for lower electronic states, 2 runs (112 to 150 atoms): 36 to 91 s each on 16 vCPUs (AMD EPYC, Intel Xeon).", "searches for saddles and their ends with a learned potential, and not DFT (150 atoms): 12 s on one shared H100.", "rev-vdW-DF2 force constants of an adsorbate by finite differences in our DFT code, 7 runs (150 atoms): 592 to 2,772 s each on 16 vCPUs (AMD EPYC, Intel Xeon)."]}